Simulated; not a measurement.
{"formula": "Sr2Au3InGa4", "space_group": "P-4m2", "property": "Mössbauer parameters", "of": {"nucleus": "197Au"}, "method": {"name": "r²SCAN", "program": "dft", "known_error": "Those of linear gold(I) were 11 to 38% too small, and those of square-planar gold(III) up to 1.9 mm/s off, most of all where the measured one is near zero."}, "notes": ["Spin–orbit coupling is left out, which can move the gradients at and beside Au and In. In our tests it moved some heavy elements' by next to nothing, and Bi's in Bi₂Se₃ by over half.", "The line was fitted to shifts from −1.47 to +2.45 mm/s, so one outside that range may be further off."], "caution": "Some of these results are doubtful; see the notes after them.", "values": {"sites": {"Au1": {"isomer_shift_mm_per_s": null, "quadrupole_splitting_mm_per_s": -0.58, "Vzz_1e21_V_per_m2": -5.5, "asymmetry": 0, "Vzz_axis": "along c"}, "Au2": {"isomer_shift_mm_per_s": null, "quadrupole_splitting_mm_per_s": -0.43, "Vzz_1e21_V_per_m2": -3.68, "asymmetry": 0.76, "Vzz_axis": "along c (towards a neighbouring Ga)"}}}, "structure": {"cell": {"a": 4.452, "c": 11.048}, "sites": [["Sr", "2g", 0, 0.5, 0.2564], ["Au", "1a", 0, 0, 0], ["Au", "2g", 0, 0.5, 0.6246], ["In", "1b", 0.5, 0.5, 0], ["Ga", "1c", 0.5, 0.5, 0.5], ["Ga", "1d", 0, 0, 0.5], ["Ga", "2g", 0, 0.5, 0.8559]], "relaxed_in": "r²SCAN", "starting_structure": "a calculated one from the Alexandria database"}, "ground_state": {"method": "r²SCAN", "program": "dft", "energy_above_hull_meV_per_atom": 9, "magnetic_order": "none"}, "notes_on_the_results": {"notes": ["The parameters are for atoms at rest. Velocities are for the γ ray of 77.3 keV. The splitting has the sign of eQVzz, for the ground level's tabulated quadrupole moment Q of +547 mb (Stone, IAEA, INDC(NDS)-0833, 2021). A site's number counts its element's sites in the structure's order.", "At Au1 the isomer shift comes out as +2.87 mm/s.", "At Au2 the isomer shift comes out as +4.66 mm/s.", "At Au2, a coarser mesh of k-points changes the quadrupole splitting by 0.05 mm/s.", "By Löwdin's projections in the DFT code, Au1's d orbitals hold 9.61 electrons, and dxy + dx²−y² − (dxz + dyz)/2 − dz² is +0.01, with z along the axis of Vzz; Au2's d orbitals hold 9.55 electrons, and dxy + dx²−y² − (dxz + dyz)/2 − dz² is −0.01, with z along the axis of Vzz. These counts move charge from anions to cations, so they compare only between sites with like neighbours, and to about 0.03 electron. A positive imbalance makes Vzz more positive, but uneven p orbitals, which aren't counted, often outweigh it.", "The isomer shift is against a source in Pt, from the density at the nucleus by a straight line that is fitted to the measured shifts of 12 sites. It misses those by nearly a fifth of their range, so the shift isn't given as a value."]}, "run_times": {"this_property": ["r²SCAN single point with electric field gradients (10 atoms, 1,690 k-points): 63 s on 4 vCPUs (Intel Xeon).", "r²SCAN single point with electric field gradients on a coarser k-mesh as a check (10 atoms, 784 k-points): 65 s on 4 vCPUs (Intel Xeon).", "r²SCAN single point (10 atoms, 384 k-points): 37 s on 4 vCPUs (AMD EPYC).", "Together these used 11 vCPU-minutes."]}}